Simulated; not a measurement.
{"formula": "Zn4Ga7Al", "space_group": "P-3m1", "property": "orbital make-up of the electronic states", "method": {"name": "r²SCAN, with Löwdin's projections of the states", "program": "our DFT code", "known_error": "In our tests on 61 crystals, our DFT code and VASP agreed within 0.05 eV on a centre and 1 point on a share nine times in ten, but another choice of orbitals often changes a share by 10 to 60% of itself, and typically moves a centre by 0.1 eV, or by 0.3 for an early metal's d and 0.7 for a metal's p."}, "notes": ["Our DFT code projects the states on free atoms' orbitals, made orthogonal by Löwdin's method, and our own script averages over energy, so counts and shares are approximate.", "A shell's centre is the mean energy of the middle 80% of its filled states, over all its element's atoms, and its marks are the means around their 10% and 90% points. Its count includes its share of the bonds, so a formally empty shell has one too.", "In our tests against measurement (in arXiv:1505.05245 and arXiv:2007.11150), r²SCAN put the d states of Zn and Cd 1.6 to 3.2 eV too high.", "Energies are from the Fermi level, and states are counted down to −17 eV. A shell may have gaps between its marks, so its centre is a mean and needn't be a level. Weight in a distant band can pull a mark far out, and the centre too.", "Densities of states are of both spins, and are converged to about 5%, except beside narrow peaks and in dips. Those at the Fermi level are averaged over about 0.1 eV, so beside a steep edge they take in its tail.", "The rest of the states lies in shells that aren't named, such as most elements' outer s, or in no orbital, as between the atoms. Most metals' empty p shells aren't projected on, so their neighbours' counts and shares take in part of that weight."], "values": {"filled_shells": {"Zn 3d": {"electrons_per_atom": 9.9, "centre_eV": -7.83, "lower_mark_eV": -8.2, "upper_mark_eV": -7.5}, "Ga 4s": {"electrons_per_atom": 1.3, "centre_eV": -5.92, "lower_mark_eV": -10.2, "upper_mark_eV": -1.5}, "Ga 4p": {"electrons_per_atom": 2.3, "centre_eV": -4.08, "lower_mark_eV": -9.0, "upper_mark_eV": -0.8}, "Al 3p": {"electrons_per_atom": 1.9, "centre_eV": -4.89, "lower_mark_eV": -9.7, "upper_mark_eV": -0.9}}, "states_at_the_fermi_level_per_eV_per_atom": 0.31, "mean_states_per_eV_per_atom_in_ranges_from_the_fermi_level": {"−1.5 to 0 eV": 0.31, "−0.3 to 0 eV": 0.3, "0 to 0.3 eV": 0.3, "0 to 1.5 eV": 0.33}, "shares_at_the_fermi_level_percent": {"Ga 4p": 52, "Ga 4s": 19, "Al 3p": 5, "Zn 3d": 1, "the rest": 22}, "states_at_the_fermi_level_per_eV_per_atom_of_its_element": {"Zn 3d": 0.011, "Ga 4s": 0.1, "Ga 4p": 0.28, "Al 3p": 0.19}}, "structure": {"cell": {"a": 3.136, "c": 23.619}, "sites": [["Zn", "2d", "1/3", "2/3", 0.0827], ["Zn", "2d", "1/3", "2/3", 0.3326], ["Ga", "1a", 0, 0, 0], ["Ga", "2c", 0, 0, 0.2505], ["Ga", "2d", "1/3", "2/3", 0.5852], ["Ga", "2d", "1/3", "2/3", 0.835], ["Al", "1b", 0, 0, 0.5]], "relaxed_in": "r²SCAN", "starting_structure": "a calculated one from the Alexandria database"}, "ground_state": {"method": "r²SCAN", "program": "our DFT code", "energy_above_hull_meV_per_atom": 94, "magnetic_order": "none"}, "notes_on_the_results": {"notes": ["Within 1.5 eV of the Fermi level the density of states, per eV and atom and averaged over about 0.1 eV, is highest (0.37) at +1.25 eV. Within 1.5 eV of the Fermi level it is lowest (0.29) at +0.30 eV."]}, "run_times": {"this_property": ["Our DFT code, r²SCAN single point with density of states (12 atoms, 507 k-points, 1,728-point k-mesh for the density of states): 15 s on 16 vCPUs (AMD EPYC)."]}}